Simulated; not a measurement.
{"material": "amorphous As₂₈Te₆₅Se₇", "nominal_atomic_percent": {"As": 28.0, "Se": 7.0, "Te": 65.0}, "how_its_cells_were_made": "A learned potential (a NEP) cooled 6 melts of about 100 atoms (starting temperature 1200 K) at 0.7 K/ps, under 0.3 GPa, and another, PET-MAD, annealed them. VASP, in r²SCAN+rVV10 without spin, then relaxed each glass's atoms and volume at 0 K. The melts were cooled under a load, which was chosen to bring six trial glasses near their measured densities. So fast a quench leaves more disorder than a real glass has, and the composition may really crystallise or unmix.", "cell": "Number 5 of 6. One cell's values scatter about the glass's.", "atoms_in_the_cell": {"As": 28, "Se": 7, "Te": 65}, "structure": {"method": "A learned potential's quench, last relaxed in r²SCAN+rVV10 by our DFT code.", "cubic_cell_side_angstrom": 14.952, "positions_angstrom": {"As": [[5.52, 9.67, 5.48], [3.04, 4.24, 3.55], [8.29, 3.28, 9.67], [6.83, 4.78, 12.57], [8.75, 11.45, 13.93], [9.11, 7.5, 13.4], [10.36, 10.02, 0.36], [14.12, 13.53, 5.42], [3.64, 4.05, 11.85], [11.25, 8.87, 13.2], [8.59, 7.81, 4.37], [1.07, 14.53, 14.4], [11.11, 0.81, 6.88], [10.88, 8.25, 7.48], [9.56, 13.91, 9.78], [3.18, 13.72, 5.34], [7.98, 10.09, 5.11], [11.38, 6.37, 2.73], [2.38, 6.4, 4.6], [2.56, 10.89, 10.69], [0.32, 11.51, 9.9], [7.35, 0.07, 1.38], [5.38, 5.99, 7.23], [9.78, 10.37, 11.93], [4.35, 12.94, 2.03], [8.09, 8.86, 10.78], [13.87, 6.66, 2.6], [14.17, 6.2, 8.11]], "Se": [[10.93, 8.39, 4.01], [5.74, 13.78, 13.22], [8.81, 8.18, 0.72], [7.63, 2.01, 0.05], [10.95, 0.84, 9.32], [12.66, 6.93, 6.41], [4.94, 0.29, 1.64]], "Te": [[14.91, 7.22, 13.66], [8.4, 1.08, 3.7], [9.58, 3.15, 2.22], [6.47, 14.83, 7.78], [2.37, 7.91, 2.36], [2.96, 14.28, 12.46], [1.46, 2.11, 0.14], [11.78, 1.88, 14.83], [9.33, 4.89, 13.47], [12.63, 11.95, 6.99], [5.43, 9.42, 8.13], [4.5, 13.39, 9.16], [9.2, 0.32, 12.11], [10.26, 13.6, 14.03], [13.95, 9.59, 1.4], [2.29, 2.83, 5.68], [10.91, 7.15, 9.86], [8.29, 2.97, 7.03], [2.12, 8.52, 7.41], [2.03, 10.22, 4.03], [7.12, 5.58, 10.05], [1.75, 13.05, 1.52], [0.39, 2.75, 9.5], [4.01, 2.0, 13.67], [2.06, 8.34, 10.21], [5.96, 9.71, 12.12], [13.77, 0.76, 6.84], [1.12, 4.58, 11.54], [1.01, 11.34, 7.4], [2.86, 5.63, 7.77], [5.24, 11.56, 14.91], [1.87, 10.9, 13.23], [7.6, 11.02, 2.68], [5.42, 3.91, 0.52], [12.49, 14.71, 3.74], [4.0, 2.58, 9.72], [5.92, 13.64, 5.32], [5.58, 3.39, 6.47], [5.64, 3.59, 3.53], [5.42, 7.1, 4.77], [6.68, 12.4, 11.15], [6.0, 7.08, 13.67], [11.22, 12.53, 2.68], [14.92, 5.03, 4.37], [6.44, 1.59, 10.69], [3.08, 7.21, 13.54], [14.26, 9.88, 12.91], [5.31, 9.46, 2.07], [12.96, 4.11, 9.2], [7.95, 10.54, 8.73], [13.25, 1.82, 12.5], [2.04, 0.67, 3.88], [13.58, 7.96, 9.98], [11.11, 4.31, 4.35], [13.32, 14.03, 12.01], [2.65, 14.92, 7.55], [11.21, 11.72, 10.24], [13.8, 5.06, 0.51], [10.24, 13.3, 6.53], [8.79, 6.84, 6.8], [14.2, 10.16, 4.08], [2.83, 5.31, 0.69], [12.95, 12.11, 0.57], [13.8, 2.46, 1.79], [0.58, 14.17, 10.36]]}}, "density": {"method": "The volume that VASP's r²SCAN+rVV10 gave after the learned potential's quench.", "known_error": "It was about 4% under the measured density in 32 chalcogenide glasses and films.", "g_per_cm3": 5.44}, "thermal_conductivity": {"method": "Calculated by the harmonic theory of Allen and Feldman, in r²SCAN+rVV10 without spin, by our plane-wave PAW DFT code. That relaxed the cell's atoms again at its volume, to 0.003 eV/Å, and found its force constants by perturbation theory, at 300 eV and Γ. They were interpolated to 4×4×4 wavevectors, with the long-ranged forces of the Born charges. A mode's diffusivity sums its couplings to the others by the heat flux, and we gave that sum's delta function a Gaussian's standard deviation of 0.29 meV, which is four spacings of the lower half of the modes. The modes have Bose–Einstein statistics, and the structure is frozen at every temperature. Anharmonicity, the long free paths of sound waves, any electrons' heat and a film's interfaces are left out.", "known_error": "It usually reads low, and it failed its check on changes. For about 35 chalcogenide glasses and films at room temperature, it gave a median of about 0.75 of the measured value, and 0.6 to 1.15 for eight in ten. Most bulk selenides read about 0.7, as did Ge₂Sb₂Te₅, the best-measured film, while one laboratory's films and two Te-rich glasses mostly read high. It followed the changes among bulk Ge–Ga–Se glasses, but among like tellurides it did worse than assuming none. Other temperatures are unchecked, and many such glasses soften or crystallise below 600 K.", "cautions": ["Some of these results are doubtful; see the notes after them."], "at_300_k_w_per_m_k": 0.136, "along_x_y_and_z_at_300_k_w_per_m_k": [0.139, 0.125, 0.144], "by_temperature_w_per_m_k": {"100 K": 0.129, "150 K": 0.133, "200 K": 0.135, "250 K": 0.136, "300 K": 0.136, "400 K": 0.136, "500 K": 0.137, "600 K": 0.137}, "notes_on_the_results": {"cautions": ["In this cell, some interpolated modes away from Γ are imaginary, and are left out.", "In this cell, halving or doubling the Gaussian changes the value at 100 K by 10%."]}}, "dielectric_response": {"method": "Perturbation theory in r²SCAN+rVV10 by our DFT code, on one shifted k-point, with the ions' part from the harmonic modes at Γ. One soft mode can dominate that part in a cell.", "known_error": "These weren't checked against measurements, and defect levels in a quenched cell's gap can inflate them. In 99 chalcogenide cells the electronic constant was a median 6% above that of a method in VASP, and the static one 9%. In this cell, the program warned that the k-points may be too few for this response.", "electronic_dielectric_constant": 17.8, "static_dielectric_constant": 35.4, "mean_born_charges_e": {"As": 1.13, "Se": -2.02, "Te": -0.27}}, "run_times": ["r²SCAN+rVV10 relaxation, perturbation theory with a field and Allen–Feldman sums in our DFT code (100 atoms): 3,332 s on 16 vCPUs (AMD EPYC)."]}